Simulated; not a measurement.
{"material": "amorphous SiO₂/largely crystalline HfO₂ with an oxide layer of 75% W and 25% Na", "family": "dipole layers between amorphous silica and largely crystalline hafnia", "design": {"dopant": "W", "codopant": "Na", "share": 25}, "added_cations_1e14_per_cm2": {"Na": 1.81, "W": 5.44}, "method": "Learned potentials made this structure. NEP89 quenched the two films, and PET-MAD relaxed them, and then, with every mass set to 25 u, melted the middle of the stack at 5000 K, held it at 3200 K for 4.5 ps, cooled it to 1400 K in 9 ps and then to 100 K, and relaxed it. r²SCAN in our DFT code at 500 eV (PAW, Γ point, dipole correction) then relaxed it for up to 12 steps, towards 0.12 eV/Å. Atoms tagged 0 stayed where the potentials put them, and those tagged 2 moved as one body. The undoped stacks' and crystalline oxides' values were calculated beforehand in our DFT code, with the same PAW files. A threshold shift is the vacuum step of a blank, which is the same stack with a layer of HfO₂, less this stack's.", "check_against_measurements": {"summary": "This method missed its check against measured shifts twice. At first, against the stack with no layer, only three of La, Al, Y, Mg and Sc had the right sign, where four were asked. The blank was brought in after that, and Ti, Ta, Sr and three lanthanides were tried, the last with Y standing in for them in the melt. Differences between layers were then 0.32 V off (root mean square), where 0.25 was allowed and predicting no change gives 0.44. Against the blank, ten of the 11 shifts were too negative, and two of the three measured as positive weren't reproduced. The most negative shift was about twice the largest reported for it, and for the four new elements with negative measured shifts, differences were no better than predicting none. So the check supports a large change's direction, and not its size. Most measured doses are unknown, and two values are inferred from abstracts. The other elements, and the gap, thickness and energy, are unchecked.", "properties": {"threshold shift": {"bar": "missed, with differences between layers 0.32 V off, where 0.25 was allowed and predicting no change gives 0.44, and two of three measured positive shifts not reproduced", "least_change_taken_as_resolved": "0.75 V"}}}, "limits": "There is no silicon channel, gate metal or fixed charge, and the layer was put at the interface by hand. The potentials have no explicit long-range electrostatics. PET-MAD's energies favour large dipoles more than r²SCAN's do, so it probably exaggerates differences between layers. The slab's free faces can set its gap. The melt's height is fixed by an assumed volume for each oxide, which the added thickness mostly repeats.", "zero_of_the_shifts": "The blank only adds HfO₂ to HfO₂, which should shift nothing, yet its vacuum step lies 0.26 ± 0.05 V from that of the stack with no layer, for an unknown cause. So the zero of these shifts is unsure by about that much, and those from the blank were mostly more negative than the measured ones.", "cells": 126, "threshold_shift_V": {"mean": -0.614, "standard_error": 0.08}, "added_thickness_angstrom": {"mean": 3.731, "standard_error": 0.028}, "slab_gap_r2SCAN_plus_HSE06_opening_eV": {"mean": 3.732, "standard_error": 0.057}, "energy_per_cation_from_crystalline_oxide_eV": {"mean": -0.415, "standard_error": 0.036}, "single_cells_shifts_V": [0.09, -0.74, -1.87, -1.12, -0.14, -0.05, -1.02, -0.81, 0.07, -1.16, -1.13, -1.59, -2.07, -1.07, -0.07, -1.17, -2.72, 0.22, 0.39, -3.18, -0.3, -0.12, -0.6, -0.7, -0.08, -0.44, -0.81, -0.67, -0.79, -0.05, -0.8, -1.09, -0.51, 0.74, -1.4, -1.32, -0.64, -0.94, 0.25, 0.21, -0.28, -0.64, -0.87, -0.63, -0.84, 0.33, 0.46, 0.03, -0.6, -0.92, -0.07, -0.12, -0.08, -1.15, -0.79, -2.44, -0.4, -1.02, -0.57, -1.93, -0.94, -1.58, -1.61, -2.54, -1.07, -0.19, -1.27, -0.72, -0.4, -0.41, -0.34, -0.16, -0.93, -1.72, -1.28, -0.63, -1.25, 0.35, -1.63, 0.02, -0.2, 0.41, -0.32, -0.75, 1.03, 1.32, -0.54, -0.99, -1.1, -0.34, 0.59, -0.33, 0.9, 1.73, 0.33, -0.28, -0.57, -0.95, -2.51, -2.65, 0.45, -0.31, -0.32, 0.88, 0.1, 0.62, -1.6, 1.0, -1.77, -1.01, -0.95, -1.43, 1.16, -0.64, 0.31, -0.85, -1.47, -2.61, -0.8, -1.63, 0.2, 0.61, -0.86, 0.36, -1.75, 0.14], "report": "Means over 126 cells, each ± its standard error. Learned potentials melted, quenched and relaxed them, and r²SCAN relaxed their middles further.\nLeft out: 1 because an atom of the melt reached an outer face; 1 because the gap was under 0.2 eV.\nThreshold shift from the blank: −0.61 ± 0.08 V. Single cells scatter by 0.89 V, with quartiles of −1.10, −0.63 and −0.06 V.\nThat is a dipole of −0.22 ± 0.03 D for each added cation, counted positive where the hafnia's side is positive.\nFrom the stack with no layer, the shift would be −0.35 ± 0.08 V. The check against measurements didn't settle which zero is better.\nFormal ionic charges on the same atoms, with no electronic screening, would give +1.45 ± 0.46 V from the blank.\nIn 4 of the cells, HSE06 at fixed atoms moves the shift by −0.04 ± 0.02 V. That isn't included.\nNo measured shift was compared for Na.\nNo measured shift was compared for W.\nNa: effective coordination number 4.1, with Na–O bonds of 2.39 Å. Of its oxygens, 29% also bind Si and 34% Hf. Its depths have a standard deviation of 2.4 Å.\nW: effective coordination number 4.4, with W–O bonds of 1.82 Å. Of its oxygens, 13% also bind Si and 54% Hf. Its depths have a standard deviation of 1.6 Å.\nAgainst the stack with no layer, Si–O–Si bridges change by +2.0 ± 0.1 a cell, and oxygens on just one Si by −3.7 ± 0.3. Against the blank, whose HfO₂ itself opens about two bridges, they change by +4.0 ± 0.2 and −7.9 ± 0.3.\nCells with an O–O bond: 1.\nThickness added to the stack with no layer: +3.73 ± 0.03 Å. The melt was held 3.50 Å taller, by an assumed 48.3 Å³ for each added cation with its oxygen, so this thickness mostly repeats an input.\nGap of the whole slab: 3.73 ± 0.06 eV, against 5.09 in the blank. It is r²SCAN's mean of 2.66 eV, plus the 1.07 eV that HSE06 adds in 4 of the cells.\nIn r²SCAN the highest filled state lies 94% on O, with 41% in the two unmelted outer layers. In r²SCAN the lowest empty state lies 57% on W, 39% on O, with 1% in the two unmelted outer layers. A state's shares are as our DFT code divides it among the atoms, and another division would give other shares.\nEnergy to take in a cation from Na₂O (space group 225, relaxed in r²SCAN in VASP) and WO₃ (space group 14, relaxed in r²SCAN in VASP): −0.41 ± 0.04 eV. It includes what the fast quench leaves in the glass.\nr²SCAN's root mean square force on the melted atoms was 0.22 eV/Å before it relaxed them. The largest force left in a cell has a median of 0.11 eV/Å, and is at most 3.32.", "run_times": ["melt and quench of 2 cells with the learned potential PET-MAD, 64 runs (171 atoms): 2,325 to 6,696 s each on 4 vCPUs (AMD EPYC, Intel Xeon).", "r²SCAN relaxation in our DFT code, 127 runs (171 atoms): 141 to 1,203 s each on 16 vCPUs (AMD EPYC, Intel Xeon).", "HSE06 single point in our DFT code, 4 runs (171 atoms): 728 to 1,085 s each on 16 vCPUs (AMD EPYC, Intel Xeon)."]}